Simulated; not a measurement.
{"formula": "PtZr6N4", "space_group": "Cmcm", "property": "Bader charges", "method": {"name": "r²SCAN, with Bader's analysis of the density", "program": "our DFT code", "known_error": "In our tests on over 100 crystals, our DFT code's and VASP's mean charges of an element differed by 0.01 e in the median, and by about 0.3 e at most, in perchlorates, where our DFT code's match a calculation with all the electrons."}, "notes": ["Sites are numbered by element in the order of the structure's list, and are given only where an element's atoms differ by 0.05 e or more.", "A Bader charge is not an oxidation state: in a salt it's usually smaller, and in an alloy it also counts how the atoms share the space.", "Our own script averages the atoms' charges, and gives any maximum of the density on a bond between two like atoms of a non-metal or metalloid to those atoms.", "Electrons between the atoms, as in an electride, count as an atom's unless the density has a maximum there.", "The values leave out spin–orbit coupling."], "values": {"mean_charges_e": {"Pt": -2.48, "Zr": 1.72, "N": -1.97}, "charges_of_unlike_sites_e": {"Zr1": 1.86, "Zr2": 1.28, "Zr3": 1.89, "Zr4": 1.71}, "mean_basin_volumes_Å3": {"Pt": 27.8, "Zr": 13.1, "N": 12.9}}, "structure": {"cell": {"a": 3.315, "b": 11.072, "c": 17.257}, "sites": [["Pt", "4c", 0, 0.1597, 0.25], ["Zr", "4a", 0, 0, 0], ["Zr", "4c", 0, 0.8498, 0.25], ["Zr", "8f", 0, 0.2763, 0.0787], ["Zr", "8f", 0, 0.462, 0.6498], ["N", "8f", 0, 0.0951, 0.6205], ["N", "8f", 0, 0.3626, 0.539]], "relaxed_in": "r²SCAN", "starting_structure": "a calculated one from the Alexandria database"}, "ground_state": {"method": "r²SCAN", "program": "our DFT code", "energy_above_hull_meV_per_atom": 24, "magnetic_order": "none"}, "run_times": {"this_property": ["Our DFT code, r²SCAN single point with Bader charges (22 atoms, 300 k-points): 27 s on 16 vCPUs (Intel Xeon)."]}}